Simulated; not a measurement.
{"formula": "Na3Tl3MgI8", "space_group": "R-3m", "property": "relaxed structure and formation energy", "method": {"name": "r²SCAN+rVV10", "program": "our DFT code"}, "notes": ["A learned potential took the relaxation's first steps, and DFT finished it. No distortion of lower symmetry was looked for, except any that an order of spins or orbitals brings, so the crystal may be unstable against one.", "The values with spin–orbit coupling rest on a further run, with no atom moved. All the others leave it out. In our tests on six compounds, our DFT code and VASP differed by 0.01 eV per atom on average in the coupling's effect on the formation energy.", "The hull is built from a list of measured and predicted phases of these elements, in the same method. Most of those were relaxed by a learned potential and then loosely by DFT, which in a few left the potential's cell as it was.", "Without spin–orbit coupling, which lowers free atoms of Tl, Pb, Bi and Po, the cohesive energy is too high.", "A label such as I1 counts that element's sites, in the structure's order.", "The formation energy is relative to bcc Na, hcp Tl, hcp Mg and solid I₂.", "Our list of phases has no other structure of this formula, so none was compared.", "Without spin–orbit coupling, the gap in r²SCAN+rVV10 of a halide of Tl or Pb is typically about 10% too narrow.", "With spin–orbit coupling a gap in r²SCAN+rVV10 is usually too narrow, so it needn't be nearer the real one than the gap without."], "structure": {"cell": {"a": 9.099, "c": 24.241}, "sites": [["Na", "9d", 0.5, 0, 0.5], ["Tl", "9e", 0.5, 0, 0], ["Mg", "3b", 0, 0, 0.5], ["I", "6c", 0, 0, 0.2405], ["I", "18h", 0.1557, 0.8443, 0.5694]], "relaxed_in": "r²SCAN+rVV10", "before_relaxation": {"source": "a calculated one from the Alexandria database", "space_group": "R-3m", "cell": {"a": 9.341, "c": 24.498}, "sites": [["Na", "9d", 0.5, 0, 0.5], ["Tl", "9e", 0.5, 0, 0], ["Mg", "3b", 0, 0, 0.5], ["I", "6c", 0, 0, 0.2407], ["I", "18h", 0.1528, 0.8472, 0.5687]]}}, "values": {"formation_energy_eV_per_atom": -1.091, "energy_above_hull_meV_per_atom": 36, "cohesive_energy_eV_per_atom": 2.68, "band_gap_eV": 2.91, "gap_is_direct": false, "least_direct_gap_eV": 3.45, "density_g_per_cm3": 4.93, "volume_Å3_per_atom": 38.62, "magnetic_order": "none", "formation_energy_with_spin_orbit_eV_per_atom": -1.048, "band_gap_with_spin_orbit_eV": 2.61, "least_direct_gap_with_spin_orbit_eV": 3.04, "dimensions_of_bonding": 3, "is_polar": false, "nearest_neighbours_Å": {"Mg–I": 2.98, "Na–I": 3.18, "Tl–I": 3.46}, "neighbours": {"Na": "6 I (2 at 3.18 and 4 at 3.20 Å) [NaI₆ octahedron, angles 81 to 99°]", "Tl": "6 I (2 at 3.46 and 4 at 3.47 Å) [TlI₆ octahedron, angles 76 to 104°]", "Mg": "6 I at 2.98 Å [MgI₆ octahedron]", "I1": "3 Na at 3.18 Å and 3 Tl at 3.46 Å", "I2": "1 Mg at 2.98 Å, 2 Na at 3.20 Å and 2 Tl at 3.47 Å"}, "lowest_mixture_of_other_formulas": [{"formula": "Tl4MgI6", "space_group": "P4/mnc", "share_of_atoms": 0.55, "formation_energy_eV_per_atom": -0.868, "structure_is_by_analogy": true}, {"formula": "NaI", "space_group": "Fm-3m", "share_of_atoms": 0.4, "formation_energy_eV_per_atom": -1.472, "structure_is_from": "the Materials Project"}, {"formula": "MgI2", "space_group": "P-3m1", "share_of_atoms": 0.05, "formation_energy_eV_per_atom": -1.223, "structure_is_from": "the Materials Project"}], "energy_above_that_mixture_meV_per_atom": 36}, "notes_on_the_results": {"notes": ["Through its 6 I, Na shares edges with 4 Na, 4 Tl and 2 Mg, and corners with 6 Tl. Through its 6 I, Tl shares edges with 4 Na, 4 Tl and 2 Mg, and corners with 6 Na. Through its 6 I, Mg shares edges with 6 Na and 6 Tl.", "No moments survive from a start with parallel spins.", "The band gap is indirect, from the zone-boundary point k = (0, 0, 1.5) to Γ. The least direct gap lies at the zone-boundary point k = (0, 0, 1.5). Here k is in the reciprocal axes of the conventional cell."], "on_the_method": {"known_error": "On compounds with a large volume per atom in our tests, it missed measured formation enthalpies by 0.06 eV per atom and volumes by 1.7% on average. Its competing phases and elements may have used any of our builds. Put on one zero, their energies agreed within 0.13 meV per atom in nine of ten, but about one magnetic run in fifty ended in another state."}}, "run_times": {"relaxation_and_ground_state": ["The learned potential PET-MAD, first guess at the structure, which DFT may not use (15 atoms): 17 s on 4 vCPUs (Intel Xeon).", "Our DFT code, r²SCAN+rVV10 single point, 2 runs (15 atoms, 16 k-points): 13 s and 24 s (spin-polarised) on 4 vCPUs (Intel Xeon).", "Our DFT code, r²SCAN+rVV10 relaxation (15 atoms, 16 k-points, 5 steps): 26 s on 4 vCPUs (Intel Xeon).", "Our DFT code, r²SCAN+rVV10 relaxation (15 atoms, 4×4×4 k-mesh, 2 steps): 12 s on 16 vCPUs (Intel Xeon).", "Our DFT code, r²SCAN+rVV10 single point with band energies (15 atoms, 16 k-points, bands at 30 k-points): 15 s on 16 vCPUs (Intel Xeon).", "Our DFT code, r²SCAN+rVV10 single point with band energies (15 atoms, 16 k-points, bands at 6 k-points): 17 s on 4 vCPUs (Intel Xeon).", "Our DFT code, r²SCAN+rVV10+SOC single point with band energies, 2 runs (15 atoms, 16 k-points): 22 s (with a search for the band edges over many further k-points) and 23 s (bands at 9 k-points) on 16 vCPUs (Intel Xeon).", "Together these used 26 vCPU-minutes."]}}